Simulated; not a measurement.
{"formula": "Fe3Rh12Ir", "space_group": "P4/mmm", "property": "magnetocrystalline anisotropy and orbital moments", "method": {"name": "r²SCAN with spin–orbit coupling, in the projected form, by second variation, summed by tetrahedra", "program": "dft", "known_error": "On 20 ferromagnetic metals in our tests, given their measured structures and orders, it had the measured easy direction for 16 and the anisotropy constant within a factor of two for 10, but another order can reverse its sign. r²SCAN has no unique form for spins that can tilt. On 60 random magnets with small cells, in the DFT code but with smearing, older PAW data and coarser k-meshes, the spin–orbit part in its multicollinear form, which we trust less, differed from the projected form's by a median of 21%, and had the other sign for 6. In the projected form, second variation came within 10% of self-consistent runs for 56 of the 58 of those that had both."}, "notes": ["With so heavy an element, second variation can be a third off a self-consistent result.", "The anisotropy is for 0 K, and includes the dipolar energy. We haven't tested the orbital moments against measurements.", "The remaining notes are on the crystal's structure and ground state.", "r²SCAN puts the magnetic metals Cr, Fe and Co too low in energy beside many of their compounds, so one that has been made can seem unstable, most of all where that element is among its competing phases.", "r²SCAN can give a metal moments that are too large, or that the real one lacks, and can choose the wrong order."], "caution": "The crystal's structure or ground state is in some doubt; see the notes after the results.", "values": {"anisotropy_constant_MJ_per_m3": -1.5, "anisotropy_energy_meV_per_magnetic_atom": -0.68, "easy_plane_at_right_angles_to": "c", "direction_is_clear_of_the_k_point_error": true, "field_that_turns_it_out_of_the_plane_T": 17, "spin_magnetisation_T": 0.22, "orbital_moments_μB": {"spins along c": {"Fe1": 0.061, "Fe2": 0.053, "Rh1": 0.008, "Rh2": 0.007, "Rh3": 0.012, "Rh4": 0.013, "Rh5": 0.007}, "spins along a": {"Fe1": 0.06, "Fe2": 0.059, "Rh1": 0.013, "Rh2": 0.0, "Rh3": 0.01, "Rh4": 0.016, "Rh5": 0.007}}}, "structure": {"cell": {"a": 3.787, "c": 15.147}, "sites": [["Fe", "1a", 0, 0, 0], ["Fe", "2g", 0, 0, 0.2461], ["Rh", "1c", 0.5, 0.5, 0], ["Rh", "1d", 0.5, 0.5, 0.5], ["Rh", "2h", 0.5, 0.5, 0.2494], ["Rh", "4i", 0, 0.5, 0.1246], ["Rh", "4i", 0, 0.5, 0.3745], ["Ir", "1b", 0, 0, 0.5]], "relaxed_in": "r²SCAN", "starting_structure": "a calculated one from the Alexandria database"}, "ground_state": {"method": "r²SCAN", "program": "dft", "energy_above_hull_meV_per_atom": 22, "magnetic_order": "ferrimagnetic", "kind_of_order_is_decided_in_this_method": false}, "notes_on_the_results": {"notes": ["In the calculated order, spins are opposed in half of the Fe1–Fe2 pairs at 3.73 Å and in none of the Fe1–Fe1 pairs at 3.79 Å. An element's sites are numbered as they come in the structure. The real crystal's pattern can be another.", "Spin–orbit coupling is added to the collinear state by second variation. In r²SCAN the spin moments within atomic spheres are Fe1 3.37; Fe2 ±3.40; Rh1 0.29; Rh2 0.03; Rh3 ±0.31; Rh4 0.43 and −0.08; Rh5 0.11 and −0.16 μB. The magnetic atoms are taken to be those of Fe1 and Fe2.", "The spins lie in the plane at right angles to c. Along c they cost 0.68 meV per magnetic atom more, so K = −1.50 MJ/m³, to within about 0.14 from the k-points and how they are summed.", "In meV per magnetic atom, the energy along a less that along c is made of −0.45 from spin–orbit coupling in second variation with smearing, −0.13 from removing the smearing and −0.10 from the dipolar fields between the atoms (without a sample's shape). Half the change in each element's spin–orbit energy is Fe −0.03, Rh −0.15, Ir −0.29. That splits what two elements cause together equally between them, and would add up to the first part if second order were exact.", "Orbital moments are means over a site's atoms, projected on orthogonalised (Löwdin) atomic orbitals, in second variation, and positive where parallel to the atom's spin.", "As a magnet it has no easy axis, and so no magnetic hardness.", "The dipolar part is summed over the spin density of the run without spin–orbit coupling. It leaves out each atom's field on itself, taking an atom to be all the points that lie nearest to it.", "In its projected form, r²SCAN sees the spin density only along the direction that is being tested, so a tilt of the spins away from that direction has no exchange field.", "The finest k-mesh has 5,400 points. The directions' energies are summed on it by tetrahedra, which have no smearing but converge more slowly with the k-mesh. The density, the spin and orbital moments and the elements' shares have a Gaussian smearing of 0.1 eV. The PAW data and the cutoff, of 627 eV, are the defaults of the DFT code.", "The remaining notes are on the crystal's structure and ground state.", "The magnetic order is undecided, since most of the net moment is that of Fe spins, alone or in chains or layers, on which the other spins' couplings largely cancel, and no order was obtained that differs only in that these alternate."]}, "run_times": {"this_property": ["r²SCAN single point (16 atoms, 200 k-points, spin-polarised): 43 s on 8 vCPUs (Intel Xeon).", "NumPy and SciPy, dipolar sum over the spin density: 8 s on 8 vCPUs (Intel Xeon).", "r²SCAN single point with force-theorem magnetic anisotropy, continued from the converged state, 2 runs (16 atoms, 200 k-points, spin-polarised): 8.0 min (1,600-point k-mesh for the non-self-consistent bands) and 21 min (5,400-point k-mesh for the non-self-consistent bands) on 8 vCPUs (Intel Xeon).", "Together these used 4.0 vCPU-hours."]}}